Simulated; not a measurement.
{"formula": "YPdAl4Ge2", "space_group": "R-3m", "property": "Bader charges", "method": {"name": "r²SCAN, with Bader's analysis of the density", "program": "our DFT code", "known_error": "In our tests on over 100 crystals, our DFT code's and VASP's mean charges of an element differed by 0.01 e in the median, and by about 0.3 e at most, in perchlorates, where our DFT code's match a calculation with all the electrons."}, "notes": ["A Bader charge is not an oxidation state: in a salt it's usually smaller, and in an alloy it also counts how the atoms share the space.", "Our own script averages the atoms' charges, and gives any maximum of the density on a bond between two like atoms of a non-metal or metalloid to those atoms.", "Electrons between the atoms, as in an electride, count as an atom's unless the density has a maximum there."], "values": {"mean_charges_e": {"Y": 1.71, "Pd": -3.91, "Al": 1.75, "Ge": -2.4}, "mean_basin_volumes_Å3": {"Y": 16.4, "Pd": 35.8, "Al": 8.6, "Ge": 34.3}}, "structure": {"cell": {"a": 4.146, "c": 31.274}, "sites": [["Y", "3a", 0, 0, 0], ["Pd", "3b", 0, 0, 0.5], ["Al", "6c", 0, 0, 0.1917], ["Al", "6c", 0, 0, 0.4196], ["Ge", "6c", 0, 0, 0.2776]], "relaxed_in": "r²SCAN", "starting_structure": "a calculated one, made by putting other elements into a structure from the Materials Project or the Crystallography Open Database and relaxing it with the learned potential PET-OMat"}, "ground_state": {"method": "r²SCAN", "program": "our DFT code", "energy_above_hull_meV_per_atom": 0, "magnetic_order": "none"}, "run_times": {"this_property": ["Our DFT code, r²SCAN single point with Bader charges (8 atoms, 722 k-points): 20 s on 4 vCPUs (AMD EPYC)."]}}